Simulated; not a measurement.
{"material": "AlN with Zn on 6.25% of the cation sites and compensating vacancies on 2.08% of the N sites, stress-free", "series": ["AlN with 3 X on cation sites and 1 anion vacancy, in a cell of 48 formula units, stress-free: the element X changes", "Wurtzites with 3 Zn on cation sites and 1 anion vacancy, in a cell of 48 formula units, stress-free: the host changes", "AlN with 3n Zn on cation sites and n anion vacancies, in a cell of 48 formula units, stress-free: the number n changes"], "method": "Plane-wave PAW DFT in our DFT code, with static nuclei, in a neutral periodic cell of 48 formula units, Al45Zn3N47. Structures were searched with the learned potential PET-MAD, which also proposed the steps, and relaxed on r²SCAN+rVV10's forces at the k-point (¼, ¼, ¼). Values in r²SCAN, PBEsol and LDA are each relaxed again in that functional, on its own lattice, and HSE06's are single points on the r²SCAN+rVV10 structures. Energies, gaps and charges are taken on four k-points that include Γ, after a search for lower electronic states, which also tries spin in the main method, and in the others if the gap is narrow. A gap is between the last filled and the first empty level there, a defect's included. The smooth cutoff is centred at 570 eV, or 510 eV in HSE06. The cell's size and c/a are free, and it keeps its hexagonal shape. The cations are in one fixed quasi-random arrangement. Coordinations are Hoppe's effective ones, with their weighted bond lengths. The dopants' and vacancies' sites aren't searched again in the reversed state, so it can differ in energy. Uniform reversal is a climbing elastic band on which the columns of atoms along c are held in step. The atoms are otherwise free. A barrier is its top over the starting state. That top wasn't tested for a second unstable direction, so a lower way may lie beside it. The polarisation is half the charge that a reversal moves along c, by Berry phases. Those phases, and the images' and the reversed state's energies, are at (¼, ¼, ¼). The steepest slope is the field along c at which the band's own path would run downhill throughout. Nothing is relaxed in a field, so it only estimates the intrinsic coercive field. Real films switch by nuclei and moving walls, at lower fields. The free path holds no atoms, and its barrier depends on the cell's size. It was searched with PET-MAD, on which its way between the saddles rests. The other methods have only the saddle that is highest in the main one.", "known_errors": ["The checks against measurements give mean differences, for r²SCAN+rVV10 unless another method is named. Our marks were set beforehand. A value's is in brackets, and changes between compositions or stresses have to be within 50% of their size, with 80% going the right way.", "The polarisation, against the remanent one of AlScN, AlBN, AlYN, AlGdN, GaScN and ZnMgO films: 7% off on 15 values (mark 10%); the changes are 37% off; 6 of 6 go the right way. This met our marks.", "The steepest slope of a uniform reversal's energy against its polarisation, in stress-free cells, against alloy films' coercive fields: 4.0 times as large on 9 values (mark 50%). This missed our marks. In clamped AlScN it's 6 times. Films switch by nuclei and moving walls.", "That slope's relative changes, against those of coercive fields: the changes are 39% off; 12 of 14 go the right way. This met our marks.", "Barriers have no measured values. Other dopants weren't checked, nor the effects of vacancies.", "VASP's r²SCAN+rVV10 differs by 1% on 6 barriers (of 228 meV per formula unit on average).", "In undoped crystals, on 24 barriers (of 409 meV per formula unit on average), the differences from the RPA are 3% for r²SCAN+rVV10, 4% for r²SCAN, 8% for PBEsol, 4% for LDA and 2% for HSE06.", "The free path is searched twice, the second time harder, and the lower sound one is kept. ", "Our DFT code warns that the Berry phases' mesh is coarse, but 2×2×4 k-points changed 7 polarisations by 0.2% at most.", "Another quasi-random arrangement of the dopants changed 12 uniform barriers by 4% on average, and 19 meV per formula unit at most."], "starting_state": {"r²SCAN+rVV10": {"a_A": 3.121, "c_A": 4.993, "c_over_a": 1.6, "mean_u": 0.3844, "least_and_most_buckling_of_a_column_A": [0.11, 0.64], "volume_per_cation_site_A3": 21.07, "by_element": {"Al": {"coordination": 3.9, "bond_A": 1.886, "bader_charge_e": 2.5}, "Zn": {"coordination": 3.6, "bond_A": 1.994, "bader_charge_e": 1.05}, "N": {"coordination": 4.0, "bond_A": 1.89, "bader_charge_e": -2.46}}}, "gap_eV": {"r²SCAN+rVV10": 1.72, "HSE06": 2.52}}, "uniform_reversal": {"by the layered hexagonal structure": {"motion": "Each buckled layer flattens, and buckles the other way.", "barrier_meV_per_formula_unit": {"r²SCAN+rVV10": 194.0, "r²SCAN": 203.2, "PBEsol": 166.6, "LDA": 165.9, "HSE06": 193.5}, "polarisation_uC_per_cm2": {"r²SCAN+rVV10": 128.7, "r²SCAN": 128.5, "PBEsol": 127.7, "LDA": 129.8}, "steepest_slope_as_a_field_there_and_back_MV_per_cm": {"r²SCAN+rVV10": [28.9, 28.6], "r²SCAN": [29.6, 29.4], "PBEsol": [25.0, 24.8], "LDA": [25.5, 25.3]}, "reversed_state's_energy_meV_per_formula_unit": {"r²SCAN+rVV10": 2.5, "r²SCAN": 2.5, "PBEsol": 2.3, "LDA": 2.4}, "r²SCAN+rVV10": {"anions'_mean_travel_against_the_cations_A": 1.16, "effective_charge_of_an_anion_over_that_travel_e": -2.98, "images": {"charge_switched_uC_per_cm2": [0.0, 7.6, 19.1, 36.3, 60.7, 92.6, 130.2, 165.3, 197.3, 221.4, 238.3, 249.6, 257.3], "energy_meV_per_formula_unit": [0.0, 15.6, 58.3, 118.3, 172.4, 193.3, 186.7, 194.2, 172.7, 118.3, 59.4, 17.9, 2.5], "largest_force_left_eV_per_A": 0.06}}, "top": {"r²SCAN+rVV10": {"a_A": 3.277, "c_A": 4.275, "c_over_a": 1.304, "mean_u": 0.5308, "least_and_most_buckling_of_a_column_A": [-0.15, -0.04], "volume_per_cation_site_A3": 19.88, "by_element": {"Al": {"coordination": 4.2, "bond_A": 1.922, "bader_charge_e": 2.52}, "Zn": {"coordination": 3.9, "bond_A": 2.013, "bader_charge_e": 1.1}, "N": {"coordination": 4.3, "bond_A": 1.925, "bader_charge_e": -2.48}}}, "gap_eV": {"r²SCAN+rVV10": 1.32, "HSE06": 1.98}}}}, "lowest_free_path_found": {"search": "PET-MAD relaxed 10 paths, towards 1 reversed state. The one that was kept, by its r²SCAN+rVV10 top, began as the route by the layered hexagonal structure, taken by single columns. It has 21 high summits in PET-MAD, of which r²SCAN+rVV10 refined 1.", "barrier_meV_per_formula_unit": {"r²SCAN+rVV10": 83.4, "r²SCAN": 80.0, "PBEsol": 81.4, "LDA": 84.6, "HSE06": 80.2}, "r²SCAN+rVV10": {"barrier_eV_per_cell": 4.0, "barrier_over_the_lowest_uniform_one": 0.43, "columns_at_the_top": {"under a fifth of the way": 7, "on their way": 2, "over four fifths of the way": 15}}, "top": {"r²SCAN+rVV10": {"a_A": 3.132, "c_A": 5.053, "c_over_a": 1.614, "mean_u": 0.5395, "least_and_most_buckling_of_a_column_A": [-0.68, 0.65], "volume_per_cation_site_A3": 21.46, "by_element": {"Al": {"coordination": 3.9, "bond_A": 1.881, "bader_charge_e": 2.5}, "Zn": {"coordination": 3.6, "bond_A": 1.992, "bader_charge_e": 1.06}, "N": {"coordination": 3.9, "bond_A": 1.886, "bader_charge_e": -2.46}}}, "gap_eV": {"r²SCAN+rVV10": 1.54, "HSE06": 2.29}}}, "changes": {"from": "AlN, stress-free", "the barrier to uniform reversal by the layered hexagonal structure, in meV per formula unit": {"r²SCAN+rVV10": -32.2, "r²SCAN": -31.6, "PBEsol": -27.9, "LDA": -28.2, "HSE06": -30.1, "methods_agree_on_the_sign": "yes"}, "the barrier on the lowest free path found, in meV per formula unit": {"r²SCAN+rVV10": -11.6, "r²SCAN": -11.4, "PBEsol": -11.1, "LDA": -11.4, "HSE06": -11.8, "methods_agree_on_the_sign": "yes"}, "the polarisation that reverses by the layered hexagonal structure, in μC/cm²": {"r²SCAN+rVV10": -6.3, "r²SCAN": -6.2, "PBEsol": -6.1, "LDA": -6.2, "methods_agree_on_the_sign": "yes"}}, "r²SCAN+rVV10_structure_at_the_top_by_the_layered_hexagonal_structure": {"cell_A": [[9.831, 0.0, 0.0], [0.0, 11.352, 0.0], [0.0, 0.0, 8.549]], "fractional_positions": {"Al": "0.0010 0.9994 0.9623; 0.1680 0.2501 0.9608; 0.0033 0.1644 0.2109; 0.1661 0.4162 0.2105; 0.9996 0.0003 0.4647; 0.1660 0.2518 0.4664; 0.0010 0.1668 0.7161; 0.1657 0.4160 0.7161; 0.9981 0.5009 0.9648; 0.1668 0.7518 0.9609; 0.0037 0.6686 0.2097; 0.1665 0.9162 0.2170; 0.0037 0.5040 0.4624; 0.1659 0.7501 0.4659; 0.9991 0.6679 0.7171; 0.1681 0.9182 0.7093; 0.3328 0.0003 0.9683; 0.5007 0.2499 0.9628; 0.3306 0.1644 0.2165; 0.4751 0.4045 0.2204; 0.5023 0.2477 0.4640; 0.3330 0.1639 0.7096; 0.3346 0.5017 0.9602; 0.4996 0.7501 0.9701; 0.3293 0.6674 0.2110; 0.4980 0.9192 0.2145; 0.3307 0.5034 0.4662; 0.4983 0.7504 0.4564; 0.3341 0.6690 0.7155; 0.4989 0.9171 0.7125; 0.6666 0.9988 0.9623; 0.8317 0.2502 0.9666; 0.6659 0.1633 0.2119; 0.8561 0.4049 0.2223; 0.6679 0.9979 0.4649; 0.8328 0.2446 0.4609; 0.6672 0.1652 0.7150; 0.8372 0.4147 0.7030; 0.6656 0.4998 0.9434; 0.8339 0.7502 0.9690; 0.8358 0.9202 0.2120; 0.6657 0.5030 0.4954; 0.8368 0.7519 0.4577; 0.6679 0.6725 0.7122; 0.8341 0.9174 0.7150", "Zn": "0.3341 0.9998 0.4584; 0.4942 0.4125 0.7038; 0.6671 0.6820 0.2144", "N": "0.0008 0.0021 0.2289; 0.1646 0.2518 0.2296; 0.9996 0.1678 0.4819; 0.1649 0.4183 0.4821; 0.0000 0.0014 0.7299; 0.1664 0.2502 0.7290; 0.9993 0.1684 0.9769; 0.1656 0.4175 0.9764; 0.0048 0.5022 0.2295; 0.1663 0.7492 0.2297; 0.9994 0.6660 0.4833; 0.1580 0.9128 0.4782; 0.9956 0.4976 0.7297; 0.1663 0.7505 0.7290; 0.0006 0.6655 0.9755; 0.1638 0.9155 0.9809; 0.3316 0.0004 0.2131; 0.4995 0.2433 0.2295; 0.3330 0.1770 0.4783; 0.5087 0.4220 0.4462; 0.3329 0.9997 0.7418; 0.5013 0.2437 0.7295; 0.3332 0.1709 0.9809; 0.5076 0.4213 0.0053; 0.3248 0.5016 0.2307; 0.4878 0.7545 0.2266; 0.3333 0.6676 0.4812; 0.5091 0.9119 0.4806; 0.3281 0.5030 0.7282; 0.5020 0.7490 0.7329; 0.3321 0.6664 0.9774; 0.5029 0.9160 0.9789; 0.6677 0.9994 0.2290; 0.8353 0.2441 0.2296; 0.6683 0.1657 0.4797; 0.8286 0.4190 0.4578; 0.6682 0.0004 0.7299; 0.8334 0.2541 0.7296; 0.6678 0.1668 0.9791; 0.8259 0.4199 0.0016; 0.8463 0.7563 0.2276; 0.6682 0.6644 0.4763; 0.8342 0.9170 0.4806; 0.6765 0.5017 0.7237; 0.8328 0.7511 0.7320; 0.6675 0.6606 0.9807; 0.8337 0.9172 0.9783"}}, "run_times": ["one route's r²SCAN+rVV10 relaxations and elastic bands in our DFT code, with starts and steps from PET-MAD (95 atoms): 574 s on 8 vCPUs (AMD EPYC).", "a search for paths with PET-MAD, and its r²SCAN+rVV10 saddles in our DFT code, 2 runs (95 atoms): 2,415 to 5,376 s each on 16 vCPUs (Intel Xeon).", "r²SCAN+rVV10 single points in our DFT code, with a search for lower electronic states and Bader charges (95 atoms): 497 s on 8 vCPUs (Intel Xeon).", "the phases, bands and saddle relaxed again in r²SCAN, in our DFT code, with steps from PET-MAD (95 atoms): 691 s on 8 vCPUs (Intel Xeon).", "r²SCAN single points in our DFT code, with a search for lower electronic states (95 atoms): 181 s on 8 vCPUs (Intel Xeon).", "the phases, bands and saddle relaxed again in PBEsol, in our DFT code, with steps from PET-MAD (95 atoms): 473 s on 8 vCPUs (Intel Xeon).", "PBEsol single points in our DFT code, with a search for lower electronic states (95 atoms): 112 s on 8 vCPUs (Intel Xeon).", "the phases, bands and saddle relaxed again in LDA, in our DFT code, with steps from PET-MAD (95 atoms): 355 s on 8 vCPUs (Intel Xeon).", "LDA single points in our DFT code, with a search for lower electronic states (95 atoms): 199 s on 8 vCPUs (Intel Xeon).", "HSE06 single points in our DFT code, with a search for lower electronic states (95 atoms): 2,372 s on 16 vCPUs (Intel Xeon).", "r²SCAN+rVV10 single points in our DFT code, with a search for lower electronic states and Berry phases (95 atoms): 149 s on 8 vCPUs (AMD EPYC 9755).", "r²SCAN single points in our DFT code, with a search for lower electronic states and Berry phases (95 atoms): 329 s on 8 vCPUs (Intel Xeon).", "PBEsol single points in our DFT code, with a search for lower electronic states and Berry phases (95 atoms): 92 s on 8 vCPUs (AMD EPYC).", "LDA single points in our DFT code, with a search for lower electronic states and Berry phases (95 atoms): 153 s on 8 vCPUs (Intel Xeon)."]}